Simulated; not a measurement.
{"formula": "Rb2CdZn3F12", "space_group": "R-3m", "property": "magnetocrystalline anisotropy and orbital moments", "method": {"name": "r²SCAN with spin–orbit coupling, by second variation with a local stand-in for r²SCAN's exchange–correlation kernel in the spins' response", "program": "dft", "known_error": "On 20 ferromagnetic metals in our tests, given their measured structures and orders, it had the measured easy direction for 15 and the anisotropy constant within a factor of two for 10, but another order can reverse its sign."}, "notes": ["These values belong to the calculated collinear order, which may well not be the real one, and another order would have others.", "The finest k-mesh has 1,000 points, with 155 empty bands and a smearing of 0.1 eV.", "An element's sites are numbered as they come in the structure.", "The remaining notes are on the crystal's structure and ground state.", "Without a U, r²SCAN can turn an insulating oxide or halide with moments into a metal.", "r²SCAN can give a metal moments that are too large, or that the real one lacks, and can choose the wrong order."], "values": {"anisotropy_constant_MJ_per_m3": null}, "structure": {"cell": {"a": 7.389, "c": 17.641}, "sites": [["Rb", "6c", 0, 0, 0.3838], ["Cd", "3a", 0, 0, 0], ["Zn", "9d", 0.5, 0, 0.5], ["F", "18h", 0.1299, 0.8701, 0.174], ["F", "18h", 0.1535, 0.8465, 0.9422]], "relaxed_in": "r²SCAN", "starting_structure": "a calculated one from the Alexandria database"}, "ground_state": {"method": "r²SCAN", "program": "dft", "energy_above_hull_meV_per_atom": 19, "magnetic_order": "ferromagnetic"}, "notes_on_the_results": {"notes": ["None of the figures below is given as a value, since it is an oxide or a halide that comes out as a metal, which is often false and then spoils the anisotropy.", "Spin–orbit coupling is added to the collinear state by second variation. In r²SCAN the spin moments within atomic spheres are Cd 0.04, Zn 0.22, F1 0.12, F2 0.11 μB. The net spin moment gives μ₀M = 0.08 T.", "The spins come out lying in the plane at right angles to c. Along c they cost 0.0179 meV per magnetic atom more, so K = −0.0309 MJ/m³, to within about 0.0017 from the k-points and their smearing.", "Orbital moments within atomic spheres, in second variation, with the spins along c and then along a, and positive where parallel to the atom's spin: Cd 0.008 and 0.004; Zn 0.014 and 0.018 μB.", "The remaining notes are on the crystal's structure and ground state.", "The ground state's Fermi level lies about 0.6 eV below a gap of about 4.7 eV, with 2 holes between them for every 18 atoms."]}, "run_times": {"this_property": ["r²SCAN single point with force-theorem magnetic anisotropy, 2 runs (18 atoms, 5×5×5 k-mesh, spin-polarised): 74 s and 2.3 min (10×10×10 k-mesh for the non-self-consistent bands) on 16 vCPUs (Intel Xeon).", "pymatgen, Ewald sums of magnetic dipoles: 1 s on 4 vCPUs (AMD EPYC).", "Together these used 57 vCPU-minutes."]}}